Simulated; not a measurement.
{"material": "amorphous SiO₂/largely crystalline HfO₂ with an oxide layer of Ho", "family": "dipole layers between amorphous silica and largely crystalline hafnia", "design": {"dopant": "Ho", "codopant": null, "share": 50}, "added_cations_1e14_per_cm2": {"Ho": 7.26}, "method": "Learned potentials made this structure. NEP89 quenched the two films, and PET-MAD relaxed them, and then, with every mass set to 25 u, melted the middle of the stack at 5000 K, held it at 3200 K for 4.5 ps, cooled it to 1400 K in 9 ps and then to 100 K, and relaxed it. r²SCAN in our DFT code at 500 eV (PAW, Γ point, dipole correction) then relaxed it for up to 12 steps, towards 0.12 eV/Å. Atoms tagged 0 stayed where the potentials put them, and those tagged 2 moved as one body. The undoped stacks' and crystalline oxides' values were calculated beforehand in our DFT code, with the same PAW files. A threshold shift is the vacuum step of a blank, which is the same stack with a layer of HfO₂, less this stack's. The learned potential is poor for open 4f shells, so it melted Y in place of Ho, and only the DFT relaxation tells the two apart. There Ho is trivalent, with its 4f electrons held in the core, so their levels are left out of the gap.", "check_against_measurements": "This method missed its check: for six elements, differences between mean shifts were 0.32 V off, where 0.25 was allowed and predicting no change gives 0.44. That supports a large change's direction, and not its size. The other quantities are unchecked. No measured shift was compared for Ho.", "limits": "There is no silicon channel, gate metal or fixed charge, and the layer was put at the interface by hand. The potentials have no explicit long-range electrostatics. PET-MAD's energies favour large dipoles more than r²SCAN's do, so it probably exaggerates differences between layers. The slab's free faces can set its gap. The melt's height is fixed by an assumed volume for each oxide, which the added thickness mostly repeats.", "note": "This is one small glass. Its step scatters from glass to glass by 0.6 to 1.2 V, depending on the layer, so only the mean of many is a prediction. A state's shares are as our DFT code divides it among the atoms, and another division would give other shares.", "caution": "Some of these results are doubtful; see the notes after them.", "zero_of_the_shifts": "The blank only adds HfO₂ to HfO₂, which should shift nothing, yet its vacuum step lies 0.26 ± 0.05 V from that of the stack with no layer, for an unknown cause. So the zero of these shifts is unsure by about that much, and those from the blank were mostly more negative than the measured ones.", "threshold_shift_of_all_cells_V": {"mean": -0.288, "standard_error": 0.065, "cells": 128, "mean_from_the_stack_with_no_layer": -0.023}, "r2SCAN": {"vacuum_step_hafnia_less_silica_eV": -0.874, "slab_gap_eV": 4.002, "highest_filled_state_shares": {"O": 0.94, "Si": 0.0, "Hf": 0.03, "Ho": 0.02}, "lowest_empty_state_shares": {"O": 0.42, "Si": 0.0, "Hf": 0.57, "Ho": 0.0}, "threshold_shift_V": -0.77, "largest_force_left_eV_per_angstrom": 0.078, "dopants": {"Ho": {"effective_coordination_number": 5.64, "oxygen_bond_angstrom": 2.258, "share_of_its_oxygens_on_Si": 0.44, "share_of_its_oxygens_on_Hf": 0.56}}, "Si_O_Si_bridges": 42, "oxygens_on_one_Si": 11, "O_O_bonds": 0}, "structure_from_the_learned_potentials": {"cell_angstrom": [10.5, 10.5, 29.0], "elements": "O O O O O O Si Si Si O O O Si O Si Si Si Si O O O O O Si O O O Si O O Si O O O Si O O O Si O O Si O O O O O Si Si O Si O O O O O Si O O Si O Si O Si Si Si O O Si O O O O Hf Hf O Hf Hf O O Hf O O O Hf O O O O O O O Hf O Hf O O O O O Hf Hf O O O Hf Hf Hf O Hf O Hf O O O Hf O Hf O O O O O Hf O O O O O Hf O O Hf O Hf O O O Hf O O Hf Hf O O O O Ho O Ho Ho O O O Ho Ho Ho O O Ho O Ho O O", "tags": "11001100000011010001100001110101101101101100000100001011100001010101011112222112122221212122212121222122211211112112121221211112221211111111221211111111111111111111", "positions_angstrom": [[0.26, 5.98, 12.373], [3.157, 5.261, 10.36], [2.245, 6.961, 5.833], [9.739, 0.756, 5.046], [0.953, 3.954, 10.667], [6.565, 10.196, 10.308], [4.377, 3.445, 6.614], [8.325, 4.834, 6.395], [2.793, 5.748, 6.761], [3.972, 4.904, 5.982], [1.731, 2.239, 8.685], [9.006, 8.667, 5.374], [7.946, 7.691, 16.175], [0.426, 1.324, 10.837], [6.05, 4.673, 8.623], [6.786, 0.653, 11.615], [5.438, 9.182, 6.451], [8.047, 7.608, 6.171], [8.058, 1.578, 6.817], [2.527, 0.336, 11.758], [3.943, 7.766, 10.408], [2.16, 9.079, 7.584], [0.265, 2.458, 6.623], [9.608, 6.411, 8.406], [4.755, 3.789, 8.175], [7.069, 3.952, 9.638], [5.271, 8.749, 12.577], [0.951, 10.316, 11.222], [3.973, 8.956, 5.775], [7.652, 6.214, 15.542], [6.451, 1.424, 6.695], [8.961, 4.085, 11.534], [4.01, 6.513, 12.833], [10.213, 9.863, 7.254], [10.151, 5.131, 11.228], [2.485, 4.346, 12.865], [1.187, 9.284, 5.176], [5.533, 6.0, 9.35], [3.79, 1.154, 11.124], [9.506, 5.06, 7.507], [9.634, 5.981, 9.949], [2.589, 4.11, 11.309], [5.422, 9.258, 8.094], [1.712, 4.614, 7.233], [3.032, 2.526, 6.501], [6.487, 8.022, 6.044], [5.645, 2.652, 5.983], [3.972, 6.412, 9.553], [9.346, 2.083, 5.957], [3.34, 6.514, 8.074], [2.411, 8.58, 6.048], [6.914, 4.845, 7.242], [9.486, 8.121, 16.248], [8.411, 7.38, 7.78], [0.783, 9.497, 9.778], [9.511, 2.845, 9.335], [0.528, 2.501, 9.803], [0.404, 7.352, 8.177], [8.251, 6.157, 5.458], [1.647, 2.975, 7.255], [6.047, 0.08, 5.891], [3.968, 7.953, 12.044], [5.942, 1.275, 8.228], [8.257, 3.177, 10.373], [10.173, 9.781, 5.632], [5.516, 10.49, 9.111], [8.738, 3.546, 5.473], [4.083, 0.428, 9.725], [0.667, 8.96, 8.197], [5.191, 1.134, 12.003], [0.197, 9.83, 12.524], [4.136, 1.302, 14.681], [1.969, 6.014, 15.89], [1.989, 4.342, 22.421], [8.986, 4.336, 22.427], [0.238, 0.201, 22.13], [0.243, 6.926, 23.523], [6.865, 1.027, 19.918], [5.242, 1.841, 19.057], [7.241, 5.451, 22.142], [4.343, 1.486, 16.966], [7.241, 0.202, 22.136], [5.492, 5.782, 23.954], [0.222, 2.922, 21.938], [3.739, 1.673, 23.522], [5.651, 0.087, 16.61], [1.988, 0.533, 23.94], [3.538, 5.124, 18.706], [5.486, 2.97, 23.907], [8.584, 6.832, 19.797], [1.998, 8.226, 23.886], [3.757, 8.175, 21.934], [0.234, 1.674, 23.522], [7.217, 4.55, 17.972], [3.748, 6.928, 23.522], [4.985, 3.29, 16.394], [8.993, 8.223, 23.9], [2.525, 8.461, 12.549], [1.994, 5.786, 23.946], [1.981, 2.972, 23.888], [5.493, 9.587, 22.418], [7.264, 8.434, 19.62], [8.989, 0.528, 23.947], [3.742, 0.202, 22.128], [5.498, 8.224, 23.897], [7.276, 5.24, 19.734], [3.729, 6.83, 19.814], [5.492, 4.337, 22.43], [0.872, 0.933, 14.825], [3.803, 3.325, 19.721], [5.67, 4.728, 14.306], [1.162, 1.593, 16.751], [5.484, 0.527, 23.945], [0.72, 6.095, 18.292], [9.034, 4.305, 20.326], [7.237, 1.674, 23.529], [1.97, 6.74, 20.634], [8.988, 9.587, 22.42], [2.134, 3.249, 15.812], [8.996, 5.78, 23.951], [3.747, 2.923, 21.941], [7.188, 8.66, 15.061], [3.745, 5.45, 22.137], [0.153, 7.101, 19.934], [5.064, 6.476, 16.302], [5.81, 9.763, 20.322], [2.9, 2.615, 18.111], [8.98, 2.971, 23.905], [7.235, 2.92, 21.944], [1.991, 9.591, 22.414], [8.907, 9.397, 20.411], [0.239, 5.448, 22.136], [1.936, 4.618, 17.355], [1.879, 3.79, 20.329], [9.702, 10.478, 18.778], [5.842, 6.905, 19.793], [7.574, 10.321, 18.557], [0.329, 3.413, 17.779], [0.024, 2.939, 19.732], [8.83, 1.668, 19.781], [0.237, 8.173, 21.937], [7.245, 6.927, 23.529], [6.199, 4.907, 16.287], [7.247, 8.172, 21.939], [5.527, 4.283, 20.367], [0.37, 8.743, 18.869], [7.636, 1.899, 11.055], [2.506, 10.124, 14.171], [1.147, 8.565, 14.88], [1.191, 7.865, 16.954], [4.924, 8.544, 17.034], [3.27, 7.996, 18.342], [4.236, 8.762, 15.0], [7.457, 0.163, 12.969], [5.776, 10.284, 14.345], [3.86, 3.449, 14.412], [5.69, 6.979, 14.162], [7.135, 7.905, 17.601], [2.693, 0.27, 16.79], [1.848, 6.651, 13.708], [3.34, 2.711, 10.998], [9.845, 9.873, 14.646], [9.963, 0.334, 16.832], [0.774, 1.172, 19.041]]}, "structure_after_r2SCAN": {"cell_angstrom": [10.5, 10.5, 29.0], "elements": "O O O O O O Si Si Si O O O Si O Si Si Si Si O O O O O Si O O O Si O O Si O O O Si O O O Si O O Si O O O O O Si Si O Si O O O O O Si O O Si O Si O Si Si Si O O Si O O O O Hf Hf O Hf Hf O O Hf O O O Hf O O O O O O O Hf O Hf O O O O O Hf Hf O O O Hf Hf Hf O Hf O Hf O O O Hf O Hf O O O O O Hf O O O O O Hf O O Hf O Hf O O O Hf O O Hf Hf O O O O Ho O Ho Ho O O O Ho Ho Ho O O Ho O Ho O O", "tags": "11001100000011010001100001110101101101101100000100001011100001010101011112222112122221212122212121222122211211112112121221211112221211111111221211111111111111111111", "positions_angstrom": [[0.195, 5.92, 12.35], [3.134, 5.113, 10.272], [2.245, 6.961, 5.833], [9.739, 0.756, 5.046], [0.89, 3.914, 10.62], [6.534, 10.184, 10.316], [4.377, 3.445, 6.614], [8.325, 4.834, 6.395], [2.793, 5.748, 6.761], [3.972, 4.904, 5.982], [1.731, 2.239, 8.685], [9.006, 8.667, 5.374], [7.677, 7.188, 15.971], [0.432, 1.29, 10.843], [6.05, 4.673, 8.623], [6.711, 0.592, 11.67], [5.438, 9.182, 6.451], [8.047, 7.608, 6.171], [8.058, 1.578, 6.817], [2.47, 0.185, 11.743], [3.808, 7.706, 10.34], [2.16, 9.079, 7.584], [0.265, 2.458, 6.623], [9.608, 6.411, 8.406], [4.755, 3.789, 8.175], [7.032, 3.887, 9.632], [5.164, 8.538, 12.492], [0.889, 10.25, 11.2], [3.973, 8.956, 5.775], [7.393, 5.715, 15.319], [6.451, 1.424, 6.695], [8.906, 4.044, 11.516], [3.89, 6.293, 12.598], [10.213, 9.863, 7.254], [10.097, 5.08, 11.2], [2.341, 4.226, 12.831], [1.187, 9.284, 5.176], [5.52, 5.977, 9.379], [3.717, 1.04, 11.128], [9.506, 5.06, 7.507], [9.592, 5.96, 9.937], [2.529, 4.029, 11.278], [5.422, 9.258, 8.094], [1.712, 4.614, 7.233], [3.032, 2.526, 6.501], [6.487, 8.022, 6.044], [5.645, 2.652, 5.983], [3.936, 6.333, 9.547], [9.346, 2.083, 5.957], [3.34, 6.514, 8.074], [2.411, 8.58, 6.048], [6.914, 4.845, 7.242], [9.196, 7.661, 16.097], [8.411, 7.38, 7.78], [0.747, 9.491, 9.742], [9.449, 2.741, 9.347], [0.488, 2.451, 9.787], [0.404, 7.352, 8.177], [8.251, 6.157, 5.458], [1.647, 2.975, 7.255], [6.047, 0.08, 5.891], [3.834, 7.801, 11.972], [5.942, 1.275, 8.228], [8.199, 3.098, 10.394], [10.173, 9.781, 5.632], [5.502, 10.489, 9.112], [8.738, 3.546, 5.473], [4.049, 0.396, 9.699], [0.667, 8.96, 8.197], [5.106, 1.041, 12.011], [0.072, 9.678, 12.412], [3.884, 0.839, 14.538], [1.734, 5.621, 15.752], [1.535, 3.628, 22.179], [8.532, 3.622, 22.185], [-0.217, -0.514, 21.887], [-0.212, 6.211, 23.28], [6.43, 0.381, 19.717], [4.831, 1.227, 18.839], [6.786, 4.737, 21.9], [4.0, 0.969, 16.761], [6.786, -0.512, 21.894], [5.037, 5.068, 23.711], [-0.233, 2.208, 21.696], [3.284, 0.958, 23.28], [5.293, -0.461, 16.464], [1.533, -0.182, 23.697], [3.093, 4.545, 18.518], [5.032, 2.256, 23.664], [8.157, 6.176, 19.567], [1.543, 7.511, 23.643], [3.302, 7.46, 21.692], [-0.221, 0.96, 23.279], [6.862, 3.956, 17.737], [3.293, 6.214, 23.28], [4.64, 2.816, 16.218], [8.538, 7.509, 23.657], [2.388, 8.262, 12.484], [1.539, 5.072, 23.703], [1.526, 2.258, 23.646], [5.038, 8.873, 22.176], [6.843, 7.784, 19.388], [8.534, -0.187, 23.705], [3.287, -0.512, 21.885], [5.043, 7.51, 23.655], [6.837, 4.596, 19.51], [3.288, 6.267, 19.604], [5.038, 3.622, 22.188], [0.542, 0.542, 14.67], [3.361, 2.711, 19.495], [5.362, 4.252, 14.076], [0.798, 1.126, 16.593], [5.029, -0.187, 23.703], [0.28, 5.604, 17.999], [8.567, 3.63, 20.093], [6.782, 0.96, 23.287], [1.501, 6.113, 20.356], [8.534, 8.872, 22.178], [1.805, 2.801, 15.612], [8.541, 5.066, 23.709], [3.292, 2.209, 21.699], [6.947, 8.172, 14.854], [3.29, 4.735, 21.895], [-0.302, 6.566, 19.66], [4.796, 5.972, 16.049], [5.359, 9.098, 20.079], [2.497, 2.018, 17.877], [8.525, 2.256, 23.663], [6.78, 2.206, 21.702], [1.536, 8.877, 22.172], [8.509, 8.714, 20.154], [-0.216, 4.734, 21.894], [1.538, 4.165, 17.135], [1.435, 3.152, 20.1], [9.265, 9.886, 18.506], [5.409, 6.262, 19.513], [7.144, 9.692, 18.355], [-0.046, 2.89, 17.575], [-0.415, 2.328, 19.501], [8.406, 1.017, 19.555], [-0.218, 7.459, 21.694], [6.79, 6.213, 23.286], [5.917, 4.392, 16.032], [6.792, 7.458, 21.697], [5.094, 3.628, 20.128], [0.025, 8.233, 18.661], [7.574, 1.86, 11.159], [2.233, 9.788, 14.123], [0.861, 8.186, 14.731], [0.872, 7.414, 16.772], [4.584, 7.985, 16.851], [2.9, 7.45, 18.124], [3.981, 8.25, 14.825], [7.316, -0.0, 13.017], [5.571, 9.838, 14.256], [3.556, 2.985, 14.271], [5.503, 6.529, 13.981], [6.804, 7.333, 17.364], [2.34, -0.239, 16.523], [1.818, 6.411, 13.66], [3.238, 2.592, 11.048], [9.567, 9.483, 14.456], [9.557, -0.131, 16.587], [0.346, 0.592, 18.785]]}, "notes_on_the_results": {"known_limit": "Where our DFT code holds a lanthanide's 4f shell in the core, it uses pslibrary's PAW files with an added f projector. That projector was set by agreement with VASP, so a repeat in VASP isn't wholly independent. "}, "run_times": ["melt and quench of 2 cells with the learned potential PET-MAD, 64 runs (164 atoms): 2,412 to 5,199 s each on 4 vCPUs (AMD EPYC, Intel Xeon).", "r²SCAN relaxation in our DFT code, 128 runs (164 atoms): 117 to 1,041 s each on 16 vCPUs (AMD EPYC, Intel Xeon).", "HSE06 single point in our DFT code, 4 runs (164 atoms): 493 to 879 s each on 16 vCPUs (AMD EPYC, Intel Xeon)."]}